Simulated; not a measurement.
{"formula": "CrSn(SO4)2", "space_group": "C2/m", "property": "magnetic ground state among collinear orders", "method": {"name": "r²SCAN+U (U = 1 eV on Cr)", "program": "dft", "known_error": "On oxides and halides with a U in our tests, it told rightly whether a magnet has a net moment or is an antiferromagnet in 158 of 184, missed measured ordered moments by 0.3 μB on average, and gave an order to 10 of 11 that really have none. Its competing phases and elements may have used any of our builds. Put on one zero, their energies agreed within 0.13 meV per atom in nine of ten, but about one magnetic run in fifty ended in another state."}, "notes": ["The moments are spins alone, and a site's is that within a sphere whose radius is about 0.4 of its atom's shortest bond.", "The values with spin–orbit coupling rest on a further run, with no atom moved and the spins started along c. All the others leave it out.", "In our tests on oxides, the gap in r²SCAN with a U missed measured ones by 0.5 eV on average, and was about as often too wide as too narrow."], "caution": "Some of these results are doubtful; see the notes after them.", "structure": {"cell": {"a": 8.439, "b": 5.21, "c": 7.381, "beta": 91.99}, "sites": [["Cr", "2a", 0, 0, 0], ["Sn", "2c", 0, 0, 0.5], ["S", "4i", 0.3705, 0, 0.7748], ["O", "4i", 0.26, 0, 0.9194], ["O", "4i", 0.2975, 0, 0.59], ["O", "8j", 0.0241, 0.2663, 0.2109]], "relaxed_in": "r²SCAN+U (U = 1 eV on Cr)", "starting_structure": "a calculated one from the Alexandria database"}, "values": {"magnetic_order": "antiferromagnetic", "kind_of_order_is_decided_in_this_method": true, "net_moment_μB_per_formula_unit": 0.0, "site_moments_μB": {"Cr": [3.23, -3.23]}, "with_spin_orbit": {"sizes_of_spin_moments_μB": {"Cr": 3.23}}, "without_it_on_the_same_k_points": {"sizes_of_spin_moments_μB": {"Cr": 3.23}}, "list_of_orders": [{"order": "the ground state's order (spins opposed in half of the Cr–Cr pairs at 4.96 Å and all at 7.38 Å)", "energy_meV_per_magnetic_atom": -2.2}, {"order": "spins opposed in half of the Cr–Cr pairs at 4.96 Å and none at 7.38 Å", "energy_meV_per_magnetic_atom": -2.1}, {"order": "spins opposed in all of the Cr–Cr pairs at 4.96 Å and all at 7.38 Å", "energy_meV_per_magnetic_atom": -0.9}, {"order": "spins opposed in all of the Cr–Cr pairs at 4.96 Å and none at 7.38 Å", "energy_meV_per_magnetic_atom": -0.8}, {"order": "parallel spins", "energy_meV_per_magnetic_atom": 0}]}, "ground_state": {"method": "r²SCAN+U", "program": "dft", "energy_above_hull_meV_per_atom": 171}, "notes_on_the_results": {"notes": ["By their coarse meshes of k-points, the list's energies can be several meV off.", "Spins are opposed in half of the Cr–Cr pairs at 4.96 Å and in all at 5.21 Å. The spins form alternating (1 1 −1) layers, 3.8 Å apart.", "This is the lowest state found from six collinear starts. The list's distances and energies, per Cr, are from rougher runs with fewer k-points, on the structure relaxed from parallel spins. With the full k-points, and relaxed only where that promised a gain, this state lies 2.2 meV per Cr below parallel spins. Relaxing this order promised next to no gain, so its structure is the one to which the parallel start relaxed. The list leaves out further states, from −0.1 up.", "The electrons with a U may settle in several states, and this is the lowest that a search found in this cell."]}}